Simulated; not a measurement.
{"formula": "Sr2Ag4In3Al", "space_group": "P-4m2", "property": "electric field gradients and quadrupole couplings", "method": {"name": "r²SCAN", "program": "dft", "known_error": "In our tests on 74 crystals, 83 quadrupole couplings of various elements lay typically 10% from the measured ones, and within 25% four times in five, though small ones can be far off."}, "notes": ["The gradients are for atoms at rest. Vzz is the tensor's principal value of largest size. A coupling is the size of eQVzz/h, for the isotope's tabulated quadrupole moment Q (Stone, IAEA, INDC(NDS)-0833, 2021). A site's number counts its element's sites in the structure's order.", "Spin–orbit coupling is left out, which can move the gradients at and beside In. In our tests it moved some heavy elements' by next to nothing, and Bi's in Bi₂Se₃ by over half."], "structure": {"cell": {"a": 4.566, "c": 11.76}, "sites": [["Sr", "2g", 0, 0.5, 0.2544], ["Ag", "1a", 0, 0, 0], ["Ag", "1b", 0.5, 0.5, 0], ["Ag", "2g", 0, 0.5, 0.6299], ["In", "1c", 0.5, 0.5, 0.5], ["In", "2g", 0, 0.5, 0.8643], ["Al", "1d", 0, 0, 0.5]], "relaxed_in": "r²SCAN", "starting_structure": "a calculated one from the Alexandria database"}, "values": {"sites": {"Sr": {"Vzz_1e21_V_per_m2": 1.75, "asymmetry": 0.14, "isotope": "87Sr", "quadrupole_coupling_size_MHz": 12.9, "highest_NQR_line_MHz": 2.14}, "Ag1": {"Vzz_1e21_V_per_m2": -1.38, "asymmetry": 0.0}, "Ag2": {"Vzz_1e21_V_per_m2": -1.32, "asymmetry": 0.0}, "Ag3": {"Vzz_1e21_V_per_m2": null}, "In1": {"Vzz_1e21_V_per_m2": -4.58, "asymmetry": 0.0, "isotope": "115In", "quadrupole_coupling_size_MHz": 85.5, "highest_NQR_line_MHz": 14.3}, "In2": {"Vzz_1e21_V_per_m2": -1.69, "asymmetry": 0.04, "isotope": "115In", "quadrupole_coupling_size_MHz": 31.5, "highest_NQR_line_MHz": 5.24}, "Al": {"Vzz_1e21_V_per_m2": -1.07, "asymmetry": 0.0, "Vzz_axis": "along c", "isotope": "27Al", "quadrupole_coupling_size_MHz": 3.79, "highest_NQR_line_MHz": 1.14}}}, "ground_state": {"method": "r²SCAN", "program": "dft", "energy_above_hull_meV_per_atom": 68, "magnetic_order": "none"}, "notes_on_the_results": {"notes": ["In 10²¹ V/m², Vzz comes out as −0.33 (asymmetry 0.19) at Ag3. That isn't given as a value, since it changes much with the k-points.", "By Löwdin's projections, Al's p orbital along the axis of Vzz holds 0.88 electrons, and the two across it 0.72 each on average. These counts move charge from anions to cations, so they compare only between sites with like neighbours, and to about 0.03 electron. In our tests an imbalance of under 0.2 electron followed the gradient poorly.", "At Sr, Ag1, Ag2, In1 and In2, a coarser mesh of k-points may change the gradient by up to a quarter, or by 0.04 × 10²¹ V/m² where it is small."]}, "run_times": {"this_property": ["r²SCAN single point with electric field gradients, 2 runs (10 atoms): 12 s (768 k-points) and 35 s (1,620 k-points) on 16 vCPUs (AMD EPYC).", "r²SCAN single point (10 atoms, 384 k-points): 46 s on 4 vCPUs (AMD EPYC).", "Together these used 16 vCPU-minutes."]}}